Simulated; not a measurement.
{"step": "CH3CH(CH3)CH3* → CH3C(CH3)CH3* + H*", "face": "β-Mo₂N(001)", "about": "Part of a network of reactions for the thermal atomic layer deposition of Mo2N on itself. The slab was cut from the crystal at rev-vdW-DF2's lattice (a = 4.244, c = 7.987 Å), and is 10.3 Å thick, with its lowest 67% of atoms held and Mo and N outermost. In rev-vdW-DF2 it had the lowest surface energy of 12 endings with the film's own formula, of 8 low-index faces that aren't polar, each in its smallest cell. In rev-vdW-DF2's tests of this slab with Cl, CO and an adatom, a finer k-mesh than the energies' moved an energy of adsorption by up to 0.03 eV (1.3%), a wider cell (where the site was the same) by 0.01 eV (0.4%), and more held layers by 0.01 eV (0.6%), where the percentages are of those energies' mean size. In rev-vdW-DF2 3.5% of the bulk crystal's phonon modes are imaginary, down to 125i cm⁻¹, so it may distort, though this slab didn't. By that functional's static energies this ending would take up more N wherever the film is stable, so a lone fragment here binds to a face that would probably be partly covered. Vibrations are taken on a rigid slab, so by the reduced mass the stretch of a bond to one of its N, other than H's, can be a quarter or more too low. The film is taken to be this form of the crystal, though it may grow in another, or be amorphous.", "method": "Plane-wave PAW DFT in our DFT code. rev-vdW-DF2 made the structures and vibrations, from starts that learned potentials proposed, and r²SCAN+rVV10, optB88-vdW and RPBE are single points on those structures. optB88-vdW is close kin to rev-vdW-DF2, so their agreement shows little, and RPBE has no dispersion, so it binds large fragments too weakly. A star marks what is adsorbed. Each fragment is alone in its cell on a clean face, where a film that grows is crowded and rough. Energies are electronic, with no zero-point energy unless they say so. The slab is Mo72N36, with its lowest 72 atoms held, in a cell of 1.08 nm² by 27.5 Å, with a dipole correction. Its k-mesh is 2×2 shifted for structures and 3×3 shifted for energies, which are extrapolated from a Gaussian smearing of 0.2 eV. Each energy had a search for lower electronic states. rev-vdW-DF2's also tested for a magnet, and the other methods have spin only where it found one. Wavenumbers are with the slab held still, so by the reduced mass the stretch of a bond to one of its atoms is too low, by up to about half where that atom is much the lighter. Reactants and products are each at their lowest found, and apart, from runs that aren't among those timed here. Free molecules and solids were relaxed in rev-vdW-DF2 too, in cells and meshes of their own, and each method has one cutoff for them and the slab. Atoms count as bonded within 1.22 times the sum of their covalent radii plus 0.1 Å, and hollows of different stacking aren't told apart.", "search": "The learned potential PET-MAD began 18 scans and 40 guesses with the bonds half made, and refined the lowest, which it also tried at 24 other places. Another learned potential climbed from 32 copies of the lowest tops. DFT tried 3 of the lowest paths, and a lower one may exist. Moves between sites and conformers are taken to be faster than the step. One calculator jumped between all these structures, which is the likely cause of any warning on its trajectory's energy.", "known_errors": ["Against 15 barriers of small molecules on Ru, Rh, Ir and NiAl, derived from measurements (three are those of functionals that match molecular beams, one of them RPBE), the mean absolute error was 0.41 eV (46% of the mean size) in rev-vdW-DF2, 0.50 (55%) in r²SCAN+rVV10, 0.35 (39%) in optB88-vdW and 0.16 (18%) in RPBE. On average rev-vdW-DF2 put the 7 from the gas 0.56 eV (77%) too low, the 5 splittings on the surface 0.29 eV (31%) too low and the 3 recombinations 0.28 eV (22%) too high. In rev-vdW-DF2, 29 differences between them of over 0.2 eV (0.87 on average) were 58% off, and 86% had the right sign. So rev-vdW-DF2 missed our pass mark (0.2 eV and 25%, with differences under 50% off and 85% right in sign). RPBE met it. Trends between faces are barely tested. No measured case had a halogen, a precursor or a large ligand, or was on Mo or a silicide.", "A random 162 steps were searched again on PET-MAD alone, about three times as hard and from another seed. In rev-vdW-DF2 its top was over 0.1 eV lower (about 14% of a typical barrier) in 24, and that much higher in 11. Only 10 of the lower ones were converged saddles that lead to the products, and those were at most 0.5 eV lower.", "As a test of the program alone, VASP made r²SCAN+rVV10 single points on the same structures for 1099 steps of smaller fragments without spin. Its barriers differed from our DFT code's by a mean 0.004 eV (0.6% of their mean size), and by at most 0.03."], "outcome": "The top is a saddle that was converged on DFT's forces, with a negative curvature along its mode. DFT relaxations from its two sides gave the structures before and after it. Those could stop at 0.05 eV/Å, so either may be a shelf and no true minimum.", "top_above_the_reactants_eV": {"rev-vdW-DF2": 0.86, "r²SCAN+rVV10": 0.9, "optB88-vdW": 0.92, "RPBE": 1.21, "range": "0.35 eV, 36% of their mean size (0.06 eV without RPBE)"}, "top_above_the_free_molecule_eV": {"rev-vdW-DF2": 0.32, "r²SCAN+rVV10": 0.23, "optB88-vdW": 0.29, "RPBE": 1.48, "range": "1.25 eV, 216% of their mean size (0.09 eV without RPBE)", "signs": "agree"}, "reaction_energy_eV": {"rev-vdW-DF2": -0.06, "r²SCAN+rVV10": -0.11, "optB88-vdW": 0.03, "RPBE": 0.46, "range": "0.57 eV, 345% of their mean size (0.14 eV without RPBE)", "signs": "differ, but only by RPBE's"}, "rates": {"about": "By transition-state theory, at kT/h over the highest in free energy of the top and the two sides, with no tunnelling, diffusion or count of equivalent paths. Where two fragments meet, a constant is per site, and is to be multiplied by both coverages. The adsorbate's atoms vibrate harmonically on a rigid slab, with imaginary modes and those under 50 cm⁻¹ raised to that, which understates the entropy of what is loosely bound.", "°C": [200, 300, 400], "forward": {"rev-vdW-DF2_zero_point_change_to_the_top_eV": -0.14, "rev-vdW-DF2_prefactor_over_the_top_at_300_°C_per_s": "8.3e+11", "log10_rate_constant_per_s": {"rev-vdW-DF2": [4.2, 5.6, 6.6], "r²SCAN+rVV10": [3.8, 5.3, 6.3], "optB88-vdW": [3.6, 5.1, 6.1], "RPBE": [0.5, 2.6, 4.0], "range": [3.7, 3.0, 2.6], "range_without_RPBE": [0.6, 0.5, 0.5]}}, "backward": {"rev-vdW-DF2_zero_point_change_to_the_top_eV": 0.06, "rev-vdW-DF2_prefactor_over_the_top_at_300_°C_per_s": "2.5e+13", "log10_rate_constant_per_s": {"rev-vdW-DF2": [2.8, 4.7, 6.0], "r²SCAN+rVV10": [2.0, 4.0, 5.4], "optB88-vdW": [3.2, 5.0, 6.3], "RPBE": [4.7, 6.3, 7.3], "range": [2.7, 2.3, 1.9], "range_without_RPBE": [1.2, 1.0, 0.9]}}, "from_the_gas": {"about": "Of an ideal gas that is trapped at every collision, and then either leaves or takes this step, on 15 sites a nm².", "collisions_per_site_and_s_at_10_Pa": [11000.0, 9600.0, 8900.0], "log10_chance_per_collision": {"rev-vdW-DF2": [-5.9, -5.4, -5.0], "r²SCAN+rVV10": [-4.9, -4.6, -4.3], "optB88-vdW": [-5.5, -5.1, -4.8], "RPBE": [-18.3, -15.6, -13.7], "range": [13.4, 11.0, 9.4], "range_without_RPBE": [1.0, 0.8, 0.7]}}}, "in_rev-vdW-DF2": {"apart": {"CH3CH(CH3)CH3*": "H to 1 Mo", "CH3C(CH3)CH3*": "C to 1 Mo", "H*": "H to 4 Mo"}, "along_the_path": {"before": {"eV_against_the_top_on_the_structures_mesh": -0.85, "parting_C5–H6_Å": 1.13, "bonded": "H to 1 Mo"}, "top": {"eV_against_the_top_on_the_structures_mesh": 0.0, "parting_C5–H6_Å": 1.55, "bonded": "C to 1 Mo; H to 1 Mo"}, "after": {"eV_against_the_top_on_the_structures_mesh": -0.92, "parting_C5–H6_Å": 3.35, "bonded": "C to 1 Mo; H to 2 Mo"}}, "at_the_top": {"bonds_to_the_slab_Å": {"C5–Mo(s)": [2.48], "H6–Mo(s)": [1.76]}, "own_bonds_Å": {"C1–C5": 1.53, "C5–C7": 1.53, "C5–C11": 1.54}, "bader_charge_e": -0.38, "bader_charges_e": {"C1": 0.02, "C5": -0.14, "C7": 0.0, "C11": 0.02}, "work_function_eV": {"clean": 4.15, "with_it": 3.85}, "d_band_centre_of_the_bonded_atoms_when_clean_eV": -0.35, "largest_move_of_a_slab_atom_Å": 0.17, "wavenumbers_cm-1": "950i 50 69 82 180 187 242 250 279 315 380 385 452 715 775 905 920 928 980 1000 1094 1163 1182 1327 1336 1363 1399 1410 1418 1430 1436 1444 1799 2819 2843 2886 2918 2920 2941 2961 2992 2995", "structure_Å": "C1 0.00 0.00 2.98; H2 0.01 -1.07 2.73; H3 0.11 0.09 4.08; H4 -1.00 0.40 2.72; C5 1.13 0.75 2.28; H6 0.22 1.06 1.05; C7 1.12 2.23 2.69; H8 1.38 2.34 3.76; H9 0.14 2.69 2.53; H10 1.88 2.81 2.13; C11 2.47 0.12 2.68; H12 2.53 -0.94 2.40; H13 2.58 0.19 3.79; H14 3.33 0.65 2.24; Mo(s) 1.32 0.44 -0.18"}}, "notes": ["In RPBE the reactant lies above the free molecule at this structure, so that method's rates here mean little.", "No barrier was sought between the gas and its adsorbed state."], "run_times": ["a search for a fragment's poses with the learned potential PET-MAD (122 atoms): 679 s on 16 vCPUs (AMD EPYC).", "a search for a step's saddles with the learned potential PET-MAD (122 atoms): 1,526 s on 16 vCPUs (Intel Xeon).", "rev-vdW-DF2 search for a saddle and its ends in our DFT code, with the learned potential PET-MAD choosing the steps (122 atoms): 1,484 s on 16 vCPUs (AMD EPYC).", "rev-vdW-DF2 relaxation of a slab in our DFT code (108 atoms): 56 s on 16 vCPUs (AMD EPYC).", "rev-vdW-DF2 single point on a slab in our DFT code, with a search for lower electronic states, 3 runs (108 to 122 atoms): 31 to 1,709 s each on 16 vCPUs (AMD EPYC, Intel Xeon).", "r²SCAN+rVV10 single point on a slab in our DFT code, with a search for lower electronic states, 2 runs (108 to 122 atoms): 221 to 227 s each on 16 vCPUs (AMD EPYC).", "optB88-vdW single point on a slab in our DFT code, with a search for lower electronic states, 2 runs (108 to 122 atoms): 87 to 95 s each on 16 vCPUs (AMD EPYC, Intel Xeon).", "RPBE single point on a slab in our DFT code, with a search for lower electronic states, 2 runs (108 to 122 atoms): 77 to 122 s each on 16 vCPUs (Intel Xeon).", "searches for saddles and their ends with a learned potential, and not DFT (122 atoms): 25 s on one shared H100.", "rev-vdW-DF2 force constants of an adsorbate by finite differences in our DFT code, 3 runs (122 atoms): 484 to 1,353 s each on 16 vCPUs (AMD EPYC, Intel Xeon)."]}